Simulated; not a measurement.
{"step": "Co(CH2CHCH2)* → Co(CH2CHCH)* + H*", "covered_by": "Si*, 18 in the cell, or 15.4 a nm²", "face": "CoSi(100)", "about": "Part of a network of reactions for the thermal atomic layer deposition of CoSi on itself. The slab was cut from the crystal at rev-vdW-DF2's lattice (a = 4.419 Å), and is 7.5 Å thick, with its lowest 50% of atoms held and Co and Si outermost. In rev-vdW-DF2 it had the lowest surface energy, by only 1 to 3%, of 29 endings of 6 low-index faces that aren't polar, each in its smallest cell, at chemical potentials midway between those of the film's equilibria with its two neighbouring solids. In rev-vdW-DF2's tests of this slab with Cl, CO and an adatom, a finer k-mesh than the energies' moved an energy of adsorption by up to 0.008 eV (0.5%), a wider cell (where the site was the same) by 0.005 eV (0.3%), and more held layers by 0.01 eV (0.7%), where the percentages are of those energies' mean size. The clean slab has no moment in rev-vdW-DF2, but r²SCAN+rVV10 has a magnetic state that is 20 meV an atom lower, which isn't used.", "method": "Plane-wave PAW DFT in our DFT code. rev-vdW-DF2 made the structures and vibrations, from starts that learned potentials proposed, and r²SCAN+rVV10, optB88-vdW and RPBE are single points on those structures. optB88-vdW is close kin to rev-vdW-DF2, so their agreement shows little. RPBE has no dispersion, so it binds large fragments too weakly, to the slab and to each other. A star marks what is adsorbed. Energies are electronic, with no zero-point energy unless they say so. PET-MAD ran with D3 dispersion. The slab is Co48Si48, with its lowest 48 atoms held, in a cell of 1.17 nm² by 27.5 Å, with a dipole correction. Its k-mesh is 2×2 shifted for structures and 3×3 for energies, which are extrapolated from a Gaussian smearing of 0.2 eV. Each energy had a search for lower electronic states. rev-vdW-DF2's also tested for a magnet, and the other methods have spin only where it found one. In a bond or a structure the slab's atoms are marked (s) and the layer's (l), and z is from the slab's highest atom under the layer alone. Atoms count as bonded within 1.22 times the sum of their covalent radii plus 0.1 Å, and hollows of different stacking aren't told apart. Wavenumbers are with the slab held still, so by the reduced mass the stretch of a bond to one of its atoms is too low, by up to about half where that atom is much the lighter. The layer is held still too, so the stretch of a heavy atom's bond to one of its light atoms can be several times too low. The layer serves as the surface. Its atoms stay near their places in the lowest arrangement found in which all touch the slab, and none of the slab's moves by over about 1.8 Å. Each energy is taken against that layer alone. Whatever the equation names is added to the whole layer. Whether such a layer would form, or last at a process's temperature, isn't tested here. Each reactant and product is at its lowest found, in a cell of its own with the whole layer.", "the_layer_alone_in_rev-vdW-DF2": {"copies_by_their_bonds": {"Si to 1 Co and 1 Si": 10, "Si to 1 Co and 2 Si": 2, "Si to 2 Co and 2 Si": 2, "Si to 2 Co and 3 Si": 2, "Si to 2 Co and 1 Si": 1, "Si to 1 Co": 1}, "contacts_of_bonding_length_between_copies": {"Si–Si": 27}}, "search": "The learned potential PET-MAD began 18 scans and 40 guesses with the bonds half made, and refined the lowest. DFT tried 2 of its lowest paths, and a lower one may exist. Moves between sites are taken to be faster than the step.", "known_errors": ["Against 15 barriers of small molecules on Ru, Rh, Ir and NiAl, derived from measurements (three are those of functionals that match molecular beams, one of them RPBE), the mean absolute error was 0.41 eV (46% of the mean size) in rev-vdW-DF2, 0.50 (55%) in r²SCAN+rVV10, 0.35 (39%) in optB88-vdW and 0.16 (18%) in RPBE. On average rev-vdW-DF2 put the 7 from the gas 0.56 eV (77%) too low, the 5 splittings on the surface 0.29 eV (31%) too low and the 3 recombinations 0.28 eV (22%) too high. In rev-vdW-DF2, 29 differences between them of over 0.2 eV (0.87 on average) were 58% off, and 86% had the right sign. So rev-vdW-DF2 missed our pass mark (0.2 eV and 25%, with differences under 50% off and 85% right in sign). RPBE met it. Trends between faces are barely tested. No measured case had a halogen, a precursor or a large ligand, or was on Mo or a silicide.", "In all 26 whole reactions that were checked against tabulated enthalpies (of metal halides, carbonyls and RuO₄), all four methods put the way from the gaseous precursor to the film too far uphill, by a mean 1.6 to 1.9 eV a molecule (47% to 57% of the mean size). Their spread doesn't show this error, and how it's shared among the steps is unknown.", "That check is of clean faces. Among spectators only two values were checked, water's binding among O on Ru and CO's barrier to burning among O on Rh (with 0.44 of a layer, against the measured 0.5), and the mean absolute error was 0.18 eV (20% of the mean size) in rev-vdW-DF2, 0.33 (37%) in r²SCAN+rVV10, 0.18 (21%) in optB88-vdW and 0.27 (30%) in RPBE. These are too few for a pass.", "A lower arrangement may exist. A fragment that is no step's reactant has seldom had such a start.", "Of 161 random states and tops on covered faces, a search twice as long from another seed found one lower by over 0.1 eV for 29 (18%), by 1.12 eV at most, and only a higher one for 25. It found one for 1 of the 2 that had none.", "In 14 random cases with no spin in the narrower cells, VASP's r²SCAN+rVV10 gave the saddles' heights over their two ends within 0.008 eV of this program's on average (1.0% of their mean size), and 0.04 eV at worst."], "outcome": "The top is a saddle that was converged on DFT's forces, with a negative curvature along its mode. DFT relaxations from its two sides gave the structures before and after it. Those could stop at 0.05 eV/Å, so either may be a shelf and no true minimum.", "top_above_the_reactants_eV": {"covered": {"rev-vdW-DF2": 1.17, "r²SCAN+rVV10": 1.27, "optB88-vdW": 1.33, "RPBE": 1.27, "range": "0.16 eV, 13% of their mean size (0.16 eV without RPBE)"}, "clean": {"rev-vdW-DF2": 0.69, "r²SCAN+rVV10": 0.72, "optB88-vdW": 0.75, "RPBE": 0.73}}, "top_above_the_products_eV": {"covered": {"rev-vdW-DF2": 1.18, "r²SCAN+rVV10": 1.45, "optB88-vdW": 1.18, "RPBE": 1.14, "range": "0.31 eV, 25% of their mean size (0.27 eV without RPBE)"}, "clean": {"rev-vdW-DF2": 0.19, "r²SCAN+rVV10": 0.2, "optB88-vdW": 0.23, "RPBE": 0.17}}, "reaction_energy_eV": {"covered": {"rev-vdW-DF2": -0.01, "r²SCAN+rVV10": -0.18, "optB88-vdW": 0.16, "RPBE": 0.13, "range": "0.34 eV, 283% of their mean size (0.34 eV without RPBE)", "signs": "differ"}, "clean": {"rev-vdW-DF2": 0.5, "r²SCAN+rVV10": 0.53, "optB88-vdW": 0.52, "RPBE": 0.56}}, "rise_of_the_top_from_the_clean_face_eV": {"rev-vdW-DF2": -0.36, "r²SCAN+rVV10": -0.3, "optB88-vdW": -0.29, "RPBE": -0.45, "range": "0.16 eV, 46% of their mean size (0.07 eV without RPBE)", "signs": "agree"}, "rates": {"about": "By transition-state theory, at kT/h over the highest in free energy of the top and the two sides, with no tunnelling, diffusion or count of equivalent paths. Where two fragments meet, a constant is per site, and is to be multiplied by both coverages. The adsorbate's atoms vibrate harmonically on a rigid slab, with imaginary modes and those under 50 cm⁻¹ raised to that, which understates the entropy of what is loosely bound. They leave out the layer's own vibrations and the entropy of its arrangements.", "°C": [200, 300, 400], "forward": {"rev-vdW-DF2_zero_point_change_to_the_top_eV": -0.13, "rev-vdW-DF2_prefactor_over_the_top_at_300_°C_per_s": "3.6e+12", "log10_rate_constant_per_s": {"rev-vdW-DF2": [1.5, 3.5, 4.9], "r²SCAN+rVV10": [0.4, 2.6, 4.1], "optB88-vdW": [-0.3, 2.0, 3.6], "RPBE": [0.4, 2.6, 4.1], "range": [1.8, 1.5, 1.3], "range_without_RPBE": [1.8, 1.5, 1.3]}}, "backward": {"rev-vdW-DF2_zero_point_change_to_the_top_eV": -0.04, "rev-vdW-DF2_prefactor_over_the_top_at_300_°C_per_s": "1.2e+13", "log10_rate_constant_per_s": {"rev-vdW-DF2": [0.9, 3.1, 4.6], "r²SCAN+rVV10": [-1.9, 0.7, 2.6], "optB88-vdW": [0.9, 3.1, 4.6], "RPBE": [1.3, 3.4, 4.9], "range": [3.2, 2.7, 2.3], "range_without_RPBE": [2.8, 2.4, 2.0]}}}, "in_rev-vdW-DF2": {"apart": {"Co(CH2CHCH2)*": "Co to 5 Si; C to 1 Si", "Co(CH2CHCH)*": "Co to 1 Co and 6 Si; C to 1 Si (×2)", "H*": "H to 1 Si"}, "along_the_path": {"before": {"eV_against_the_top_on_the_structures_mesh": -1.04, "parting_C2–H4_Å": 1.1, "bonded": "Co to 4 Si; C to 1 Si"}, "top": {"eV_against_the_top_on_the_structures_mesh": 0.0, "parting_C2–H4_Å": 1.54, "bonded": "Co to 4 Si; C to 1 Si"}, "after": {"eV_against_the_top_on_the_structures_mesh": -0.6, "parting_C2–H4_Å": 2.63, "bonded": "Co to 4 Si; C to 1 Si; H to 1 Si"}}, "at_the_top": {"bonds_to_the_slab_Å": {"Co1–Si(l)": [2.3, 2.31, 2.31, 2.33], "C2–Si(l)": [1.93]}, "own_bonds_Å": {"Co1–C2": 2.1, "C2–H3": 1.1, "Co1–H4": 1.56, "Co1–C5": 2.0, "C2–C5": 1.46, "C5–H6": 1.09, "Co1–C7": 2.15, "C5–C7": 1.41, "C7–H8": 1.09, "C7–H9": 1.09}, "bader_charge_e": -0.97, "bader_charges_e": {"Co1": -0.13, "C2": -0.72, "H3": 0.06, "H4": -0.07, "C5": -0.1, "H6": 0.05, "C7": -0.13, "H8": 0.03, "H9": 0.04}, "work_function_eV": {"the_layer_alone": 4.58, "with_it": 4.23}, "wavenumbers_cm-1": "880i 94 151 190 212 231 269 332 445 557 605 660 700 842 893 935 1045 1099 1124 1188 1358 1454 1807 2957 3037 3043 3124", "structure_Å": "Co1 0.00 0.00 3.10; C2 1.54 0.89 4.21; H3 1.41 1.65 5.00; H4 0.15 1.39 3.78; C5 1.28 -0.50 4.55; H6 2.00 -1.28 4.29; C7 0.01 -0.81 5.09; H8 -0.26 -1.86 5.26; H9 -0.54 -0.07 5.67; Si(l) 0.09 -2.07 2.07; Si(l) -0.77 1.79 1.86; Si(l) -1.89 -0.42 1.86; Si(l) 1.36 -0.11 1.21; Si(l) 2.65 1.34 2.71"}}, "doubts": ["Some of these results are doubtful; see the notes after them."], "notes_on_the_results": {"doubts": ["Co(CH2CHCH2)* moves an atom of the slab or the layer by 1.26 Å, so it doesn't simply lie on the face as that was cut.", "Co(CH2CHCH)* moves an atom of the slab or the layer by 1.56 Å, so it doesn't simply lie on the face as that was cut.", "H* moves an atom of the slab or the layer by 1.09 Å, so it doesn't simply lie on the face as that was cut.", "The top moves an atom of the slab or the layer by 0.84 Å, so it doesn't simply lie on the face as that was cut.", "The clean face's top has a moment, but r²SCAN+rVV10 would make the whole slab a magnet. So that method ran without spin, and its energy includes rev-vdW-DF2's change with spin, of -0.01 eV."]}, "run_times": ["a search for a fragment's layers with the learned potential PET-MAD (120 atoms): 4,148 s on 16 vCPUs (AMD EPYC).", "anneals by molecular dynamics, and relaxations with a learned potential, and not DFT (114 atoms): 152 s on one shared H100.", "relaxations with a learned potential, and not DFT (114 atoms): 2 s on one shared H100.", "rev-vdW-DF2 relaxation of a slab in our DFT code, 5 runs (114 atoms): 94 to 194 s each on 16 vCPUs (AMD EPYC).", "rev-vdW-DF2 single point on a slab in our DFT code, with a search for lower electronic states, 4 runs (114 to 123 atoms): 37 to 1,942 s each on 16 vCPUs (AMD EPYC, Intel Xeon).", "a search for a fragment's poses with the learned potential PET-MAD (123 atoms): 1,181 s on 16 vCPUs (AMD EPYC).", "a search for a step's saddles with the learned potential PET-MAD (123 atoms): 1,595 s on 16 vCPUs (AMD EPYC).", "rev-vdW-DF2 search for a saddle and its ends in our DFT code, with the learned potential PET-MAD choosing the steps (123 atoms): 1,232 s on 16 vCPUs (AMD EPYC).", "r²SCAN+rVV10 single point on a slab in our DFT code, with a search for lower electronic states, 2 runs (114 to 123 atoms): 355 to 432 s each on 16 vCPUs (Intel Xeon).", "optB88-vdW single point on a slab in our DFT code, with a search for lower electronic states, 2 runs (114 to 123 atoms): 77 to 168 s each on 16 vCPUs (AMD EPYC, Intel Xeon).", "RPBE single point on a slab in our DFT code, with a search for lower electronic states, 2 runs (114 to 123 atoms): 49 to 323 s each on 16 vCPUs (AMD EPYC, Intel Xeon).", "rev-vdW-DF2 force constants of an adsorbate by finite differences in our DFT code, 2 runs (123 atoms): 819 to 2,186 s each on 16 vCPUs (AMD EPYC, Intel Xeon)."]}